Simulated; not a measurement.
{"formula": "Y2Cu2Au", "space_group": "P4/mbm", "property": "Bader charges", "method": {"name": "r²SCAN, with Bader's analysis of the density", "program": "our DFT code", "known_error": "In our tests on over 100 crystals, our DFT code's and VASP's mean charges of an element differed by 0.01 e in the median, and by about 0.3 e at most, in perchlorates, where our DFT code's match a calculation with all the electrons."}, "notes": ["A Bader charge is not an oxidation state: in a salt it's usually smaller, and in an alloy it also counts how the atoms share the space.", "Our own script averages the atoms' charges, and gives any maximum of the density on a bond between two like atoms of a non-metal or metalloid to those atoms.", "Electrons between the atoms, as in an electride, count as an atom's unless the density has a maximum there.", "The values leave out spin–orbit coupling."], "values": {"mean_charges_e": {"Y": 1.66, "Cu": -0.96, "Au": -1.4}, "mean_basin_volumes_Å3": {"Y": 15.6, "Cu": 19.4, "Au": 29.3}}, "structure": {"cell": {"a": 7.291, "c": 3.729}, "sites": [["Y", "4g", 0.1822, 0.6822, 0], ["Cu", "4h", 0.3831, 0.8831, 0.5], ["Au", "2b", 0, 0, 0.5]], "relaxed_in": "r²SCAN", "starting_structure": "a calculated one from the Alexandria database"}, "ground_state": {"method": "r²SCAN", "program": "our DFT code", "energy_above_hull_meV_per_atom": 85, "magnetic_order": "none"}, "run_times": {"this_property": ["Our DFT code, r²SCAN single point with Bader charges (10 atoms, 448 k-points): 26 s on 4 vCPUs (AMD EPYC)."]}}